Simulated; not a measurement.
{"formula": "Li8PbO6", "space_group": "R-3", "property": "point defect", "of": {"defect": "interstitial Pb"}, "method": {"name": "HSE06 supercell at one k-point, with the atoms held where r²SCAN left them after a search in PBEsol, and corrected for its size", "program": "VASP 6.6.1, with our DFT code for the band gap and the permittivities, and pydefect 0.10.1 for the correction"}, "notes": ["Charges from +4 to 0 were calculated, in a supercell of 90 atoms whose images lie 9.9 Å apart. There, at one mean-value k-point, away from Γ, VASP relaxed 33 defect structures with PBEsol, and then, with r²SCAN, the best at each charge that the defect held. A relaxation stops, often at its first step in the second functional, once it is predicted to gain under 4 meV more in the first or 8 meV in the second, and that gain is counted. One that runs out of steps may have up to 50 meV left. The size correction (after Kumagai and Oba) uses a static permittivity of 11.9 to 12.2 by axis.", "Only its likeliest places were calculated, so a lower one may have been missed. Only the nearest neighbours are listed, so longer bonds may be left out.", "In such a compound of Pb, HSE06's gap may be too wide as well as too narrow, and the levels' depths err with it.", "The remaining notes are on the crystal's structure and ground state.", "The gap in r²SCAN is typically 20 to 30% too narrow, by our tests."], "values": {"host_band_gap_eV": 4.08, "stable_charges": [4, 2, 0], "further_charges_may_be_stable": true, "transition_levels": [{"charges": "+4/+2", "above_valence_band_eV": 1.7, "below_conduction_band_eV": 2.39}, {"charges": "+2/0", "above_valence_band_eV": 3.06, "below_conduction_band_eV": 1.03}]}, "structure": {"cell": {"a": 5.521, "c": 15.626}, "sites": [["Li", "6c", 0, 0, 0.3491], ["Li", "18f", 0.0199, 0.3712, 0.8787], ["Pb", "3a", 0, 0, 0], ["O", "18f", 0.0083, 0.3559, 0.7507]], "relaxed_in": "r²SCAN", "starting_structure": "a measured one from the Crystallography Open Database"}, "ground_state": {"method": "r²SCAN", "program": "our DFT code", "energy_above_hull_meV_per_atom": 0, "magnetic_order": "none"}, "notes_on_the_results": {"notes": ["VASP then ran HSE06 on five of the defect's structures and on the perfect cell, with the atoms held. Those are the states that were stable in r²SCAN or might become so, and the hybrid hasn't tested any other charge. The valence-band top is the perfect cell's highest level, moved by r²SCAN's step from its k-point to the true top, and the gap of 4.1 eV is HSE06's by our DFT code. These values leave out spin–orbit coupling, which widens the ground state's gap by 0.02 eV.", "As the Fermi level rises through the gap, the defect's charge goes from +4 to +2, then 0. (+4/+2) lies 1.70 eV above the valence-band top and 2.39 eV below the conduction-band bottom. It takes more than one electron at once, but there the charge +3 lies 0.05 eV higher, so near that a negative U isn't shown. (+2/0) lies 3.06 eV above the valence-band top and 1.03 eV below the conduction-band bottom. It takes more than one electron at once, but there the charge +1 lies 0.08 eV higher, so near that a negative U isn't shown. No negative state was found to be stable in the gap.", "At a charge of +2, it has 6 O at 2.42 to 2.49 Å and 6 Li at 2.69 to 2.84 Å, and one Li atom has moved 2.7 Å away from it. At a charge of 0, it has 6 O at 2.36 to 2.65 Å and 6 Li at 2.67 to 2.88 Å, and one Li atom has moved 2.8 Å away from it. At a charge of +4, it has 6 O at 2.20 Å, and one Li atom has moved 2.7 Å away from it.", "No run was made at a negative charge, since the search stops where PBEsol shows no level of the defect's own for more electrons, so such a state isn't ruled out. At charges of +4, +2 and 0, 13 of the structures began with this Pb exchanged with a nearby Li. Low-lying results were relaxed at neighbouring charges too. The promising ones were relaxed with r²SCAN too, and were to count only where they lay over 0.05 eV below the best other structure. In VASP's runs with r²SCAN, those led to a lower structure than the rest of the search did, by 1.27 eV at +4, 1.30 eV at +3, 0.97 eV at +2, 1.01 eV at +1 and 1.04 eV at 0. At +4, +3, +2, +1 and 0 this Pb has taken the place of one Li, and lies 0.22 to 0.28 Å from that site. So the defect is there really Pb on Li's site, with an interstitial Li 2.92 to 2.97 Å away. At +4 that Li has 5 O at 1.96 to 2.37 Å and 7 Li at 2.10 to 2.34 Å. No barrier between the forms was calculated, so a higher one may persist, with other levels. Once this Pb has the site of one Li, and that atom lies about 3.2 Å away or more, the two are taken as separate defects, and aren't counted here. Those may together cost less."], "on_the_method": {"known_error": "This sort of defect wasn't checked systematically, but donors' levels deeper than 0.1 eV were 0.3 eV from measured ones on average, and anion vacancies' 0.5 eV."}}, "run_times": {"this_property": ["Our DFT code, r²SCAN single point (15 atoms, 4×4×4 k-mesh): 6 s on 4 vCPUs (AMD EPYC).", "Our DFT code, HSE06 single point with band energies (15 atoms, 50 k-points, bands at 2 k-points): 29 s on 16 vCPUs (AMD EPYC).", "Our DFT code, r²SCAN single point with band energies (15 atoms, 196 k-points, bands at 4 k-points): 7 s on 4 vCPUs (AMD EPYC).", "Our DFT code, r²SCAN DFPT Γ-point phonons, permittivity and Born charges with their ground state (15 atoms, 4×4×4 k-mesh, further k-points of its own for the field's response): 15 s on 16 vCPUs (AMD EPYC).", "pydefect, finite-size charge corrections, 39 runs: 2 to 5 s each on 4 vCPUs, summing to 2.0 min.", "Its runs, timed or not, include those on the perfect crystal, and the semilocal search for the defect's structures."]}}